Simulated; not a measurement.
{"title": "A matched pair for the selective deposition of HfO₂: Hf(NMe₂)₄, with pyridine as the inhibitor, on W(110) and on TiO₂", "precursor": "Hf(NMe₂)₄ [tetrakis(dimethylamido)hafnium]", "inhibitor": "pyridine", "co-reactant": "H₂O [water]", "series": ["Selective deposition: Hf(NMe₂)₄ [tetrakis(dimethylamido)hafnium], after each inhibitor, on two surfaces. The first is bare W(110), and the second is amorphous TiO₂ with 4.1 OH per nm²", "Selective deposition: Hf(NMe₂)₄ [tetrakis(dimethylamido)hafnium], after pyridine, on two surfaces. The first is bare W(110), and the second is each member in turn"], "method": "Plane-wave PAW DFT, on periodic slabs. Learned potentials quenched any glass and proposed the poses and paths, and r²SCAN+rVV10 refined the lowest, so it gives the structures, bond lengths and charges. The other functionals' energies are single points on those structures, with hybrids only where the slab has a gap. A lower pose or path may exist, and only a few sorts of first reaction were searched. On a layer those were up to three sorts at what is left of the surface, and one attack on the inhibitor.", "known_errors": "Such calculations failed our test of whether they predict a measured selectivity. A kinetic rule, which we fixed beforehand, turned their energies into a call of growth on one surface, on the other, or with no selectivity. It was right for 22 of 50 published cases (44%), where always saying “no selectivity” is right for 25. Of the 25 selective cases it got 6 and had 3 backwards, and it called 9 of the other 25 selective. Where all the functionals agreed it was right for 19 of 38. On 24 further cases it got 11, as does that same guess. This tests the slabs, the energies and that rule together, and says nothing of any one energy's accuracy. The simpler comparisons of rates that are given here weren't tested themselves, and neither they nor the methods' agreement should be read as a forecast of whether or where a film grows. Each surface is one small, ideal patch, which is taken to stay as it is. A rate is that of the most reactive site that was found, however scarce, so a face with few such sites can seem as reactive as one with many. Steps, grain boundaries, dirt, later reactions, the precursor's decomposition in the gas and the growth of nuclei are left out, so a ratio of first steps' rates isn't a film's selectivity. This method's transition states missed our check against measurements: r²SCAN+rVV10 put 18 of 19, mostly of small molecules on silicon and metals, lower against the gas than experiments do, and was off by 0.38 eV on average (76% of their mean size, or 3.7 decades in a rate at 250 °C), and rev-vdW-DF2 by 0.30 eV (59%). A second check judged r²SCAN+rVV10's mean errors by pass marks that we fixed beforehand. Its measurements are mostly of small molecules, and its desorptions mostly of weakly bound ones, near 200 K. The 55 free-energy barriers to desorption from metals were 22% off, mostly too high, which passes, but is no better than guessing one value for all (rev-vdW-DF2 was 30% off, mostly too low, and misses). Without Au and Ag r²SCAN+rVV10's error is 32%, which would miss. The 31 on bare oxides and graphite were 18% off, which passes (rev-vdW-DF2 was 29% off, and misses). The 20 prefactors of desorption were 1.5 decades off, mostly too high, which only just passes, but is no better than guessing one value for all. The 16 free-energy barriers to a first reaction on metals were 26% off, mostly too low, which misses (rev-vdW-DF2 was 26% off, mostly too low, and misses). The 14 free-energy barriers to a layer's decomposition on metals were 51% off, mostly too high, which misses, and is no better than guessing one value for all (rev-vdW-DF2 was 50% off, and misses). The worst was four times too high, in a perfect layer that left its fragments no free site, and 3 more layers gave no value. The 10 chances that a precursor reacts at a collision were 4.2 decades off, too high in 8, which misses, and is no better than guessing one value for all (rev-vdW-DF2 was 4.0 decades off, too high in 8, and misses). About half of those references are our estimates from the dose that saturates a face, whereas the calculation is for its best site. The 12 chances that H₂ or CH₄ reacts at a collision with a metal were 1.6 decades off, too high in 12, which passes (rev-vdW-DF2 was 1.0 decades off, too high in 10, and passes). The 43 full layers' densities were 27% off, which misses. On metals the outcome was right for 42 of 43 molecules that react on heating, and 18 of 27 that leave whole, which misses. Another 5 of its slowest cases hadn't ended. No rate was checked for a precursor of Mo, Ru or Hf, on a native oxide, or for any precursor on a layer.", "definitions": "Energies are electronic ones, in eV, with no zero-point term. A binding energy, a top and a reaction energy count from the surface and the molecule apart, and are negative where they lie lower. A reaction's top is its highest saddle, or what stands in for one, and its products may lie higher still. Its barrier is that top above the whole molecule's bound state, as it's given. No barrier was searched between that state and the gas or a path's start, so the desorption barrier is taken as the binding's size. A reaction's values are those of the site where its path was followed, and its product may lie lower at another. A table of the fastest reaction's rates takes each method's own fastest at each temperature. But on a layer each reaction's way in from the gas was followed too, and gives the top where it's the harder step. A layer's loss counts from the intact layer, with any co-reactant apart. It's that of one of the better-held molecules, so a weaker one may go sooner, and the last ones later. A method that has no value for it is given r²SCAN+rVV10's in the fates. Those and the uptakes are a freshly dosed layer's, before any co-reactant. A star marks what is bound to the surface, and ·H a molecule or ligand that has taken up a hydrogen.", "rates": {"about": "Rates are by transition-state theory, from each named method's energies on r²SCAN+rVV10's structures, with a value for each temperature. The spread is the range of the methods' logarithms. rev-vdW-DF2 and optB88-vdW are close kin, so their agreement shows little. Gases are ideal, with their translation, rigid rotation, symmetry number and spin. Calculated vibrations are r²SCAN+rVV10's harmonic ones, of the whole molecule and of the surface's light atoms that it engages. A small imaginary one counts as real, and any under 50 cm⁻¹ is raised to that. Estimated vibrations come from a rule of ours, which turns a gas's rigid motions into soft vibrations and is fitted to calculated ones, so their prefactors are only typical ones. On 919 calculated states, most of them outside that fit, it misses the free energy's thermal part by 12% on average (about 13-fold in a rate at 280 °C), and by far more with bulky ligands, so it's shifted to match a like calculated state where there is one. For a bulky precursor that is bonded or reacting on an insulator's layer, that shift instead comes from fits of ours to how tightly its structure is held, made on about 4,000 calculated states. With each face left out in turn, they miss those states' thermal part by 5% on average (about threefold in a rate at 250 °C). They're less sure in the most crowded states, and at a top that is no saddle. On a conductor's layer the same fits are used, and are less sure, since they were made on insulators. They're corrected there by half of their mean miss on the clean face, for that precursor or else for others. Every site is taken to cover 0.2 nm², to match the calculated one, to ignore its neighbours and to trap each molecule that strikes it while it's empty. Desorption follows from that by detailed balance. “At once” marks a constant over kT/h, about 10¹³ s⁻¹, where this theory fails and no spread is given. A reaction's rate is how fast an unreacted site is converted for good, if that were its only reaction. A product can fall back until its by-product leaves, or until a further step uses it up, which is assumed to take a second. Only the time that a site spends unreacted is counted, so a rate can exceed that step's. A reaction with no barrier, whose product lies below the bound molecule, is taken straight from the gas, with no wait as that molecule, so its rate is an upper limit. A layer's group that leaves as a molecule counts as lost only once it's in the gas. An H atom that splits off an arriving molecule on a metal is assumed not to return. The rate includes the wait for a molecule, so it can't exceed the collisions, and methods that all reach that limit may still differ on the barrier. Tunnelling, other conformers and a weakly bound molecule's free gliding are left out, so the spread isn't the whole error. These are single steps on an ideal face, and not rates of growth.", "celsius": [150, 250, 350], "pressures_Pa": {"inhibitor": 100, "co-reactant": 100}}, "surfaces": {"W(110)": {"is": "bare W(110)", "work_function_eV": {"r²SCAN+rVV10": 4.99}}, "TiO₂": {"is": "amorphous TiO₂ with 4.1 OH per nm²", "note": "This is one patch of 1.5 nm² of one glass, whose sites differ from each other and from other patches'. It has a hollow about 5 Å deep.", "slab's_band_edges_from_the_vacuum_eV": {"r²SCAN+rVV10": {"highest_filled": -7.82, "lowest_empty": -4.6}, "HSE06-D3(BJ)": {"highest_filled": -8.55, "lowest_empty": -4.15}}}}, "precursor_on_the_clean_surfaces": {"W(110)": {"cell": "1.13 nm², 64 atoms before the gas, 3×3 k-points and 510 eV", "whole_molecule": {"held_by": "3 bonds between its Hf and the face's W and 3 bonds between its N and the face's W", "shortest_distances_Å": {"its Hf to the face's W": 2.97, "its N to the face's W": 2.3}, "its_most_stretched_bond": "Hf–N, by 7%", "bader_charge_of_the_bound_molecule_e": -0.37, "binding_energy_eV": {"r²SCAN+rVV10": -4.02, "rev-vdW-DF2": -3.41, "optB88-vdW": -3.36, "spread": "0.66 eV (16%)"}, "vibrations": "calculated", "desorption": {"log10_prefactor_per_second_at_250_C": 23.8, "log10_rate_constant_per_second": {"r²SCAN+rVV10": [-23.7, -14.6, -8.5], "rev-vdW-DF2": [-16.6, -8.8, -3.6], "optB88-vdW": [-15.9, -8.3, -3.2], "spread": [7.8, 6.3, 5.3]}}}, "fastest_reaction_by_r²SCAN+rVV10_at_250_C": {"equation": "Hf(NMe₂)₄ → C₈H₂₃HfN₄* + H*, by C–H scission", "sort": "scission of one of its C–H bonds", "lengths_at_its_top_Å": {"C–H, parting": 1.48}, "bader_charge_of_the_gas's_atoms_at_its_end_e": -1.24, "vibrations": "calculated", "log10_prefactor_per_second_at_250_C": 13.2}, "other_reactions": [{"equation": "Hf(NMe₂)₄ → Hf(NMe₂)₃* + NMe₂*", "doubts": ["Some of these results are doubtful; see the notes after them."], "notes_on_the_results": {"doubts": ["At 250 °C its product mostly falls back.", "One of its bonds parts where no saddle was located, so its saddle is that of another stage."]}}]}, "TiO₂": {"cell": "1.46 nm², 117 atoms before the gas, 1×1 k-points and 540 eV", "whole_molecule": {"held_by": "2 bonds between its Hf and the face's O and 2 bonds between its N and the face's Ti", "shortest_distances_Å": {"its Hf to the face's O": 2.23, "its N to the face's Ti": 2.18}, "its_most_stretched_bond": "Hf–N, by 9%", "bader_charge_of_the_bound_molecule_e": 0.35, "binding_energy_eV": {"r²SCAN+rVV10": -2.51, "rev-vdW-DF2": -2.01, "optB88-vdW": -2.36, "HSE06-D3(BJ)": -2.49, "spread": "0.50 eV (20%)"}, "vibrations": "calculated", "desorption": {"log10_prefactor_per_second_at_250_C": 24.6, "log10_rate_constant_per_second": {"r²SCAN+rVV10": [-3.0, 2.3], "rev-vdW-DF2": [2.9, 7.0, 9.8], "optB88-vdW": [-1.3, 3.6, 7.0], "HSE06-D3(BJ)": [-2.9, 2.4]}}}, "fastest_reaction_by_r²SCAN+rVV10_at_250_C": {"equation": "O–H* + Hf(NMe₂)₄ → O–Hf(NMe₂)₃* + HNMe₂", "sort": "exchange of its NMe₂ with the face's O–H", "lengths_at_its_top_Å": {"O–H, parting": 1.0, "H–N, forming": 1.8, "Hf–O, forming": 2.43}, "reaction_energy_with_the_by_product_in_the_gas_eV": {"r²SCAN+rVV10": -1.97, "rev-vdW-DF2": -1.65, "optB88-vdW": -1.91, "HSE06-D3(BJ)": -2.11, "spread": "0.46 eV (23%)"}, "desorption_barrier_of_the_by_product_eV": {"r²SCAN+rVV10": 1.4, "rev-vdW-DF2": 1.25, "optB88-vdW": 1.41, "HSE06-D3(BJ)": 1.38, "spread": "0.16 eV (11%)"}, "vibrations": "calculated", "log10_prefactor_per_second_at_250_C": 14.7}, "other_reactions": [{"equation": "Hf(NMe₂)₄ → Hf(NMe₂)₃* + NMe₂*", "notes_on_the_results": {"doubts": ["At 250 °C its product mostly falls back."]}}]}}, "inhibitor_on_the_clean_surfaces": {"W(110)": {"cell": "1.13 nm², 64 atoms before the gas, 3×3 k-points and 510 eV", "whole_molecule": {"held_by": "1 bond between its N and the face's W and 9 bonds between its C and the face's W", "shortest_distances_Å": {"its N to the face's W": 2.08, "its C to the face's W": 2.19}, "its_most_stretched_bond": "N–C, by 6%", "bader_charge_of_the_bound_molecule_e": -1.25, "binding_energy_eV": {"r²SCAN+rVV10": -3.34, "rev-vdW-DF2": -2.88, "optB88-vdW": -2.62, "spread": "0.72 eV (22%)"}, "vibrations": "calculated", "desorption": {"log10_prefactor_per_second_at_250_C": 18.5, "log10_rate_constant_per_second": {"r²SCAN+rVV10": [-21.6, -13.9, -8.7], "rev-vdW-DF2": [-16.1, -9.5, -5.0], "optB88-vdW": [-12.9, -6.9, -2.9], "spread": [8.7, 7.0]}}}, "fastest_reaction_by_r²SCAN+rVV10_at_250_C": {"equation": "pyridine → C₅H₄N* + H*, by C–H scission", "doubts": ["Some of these results are doubtful; see the notes after them."], "sort": "scission of one of its C–H bonds", "lengths_at_its_top_Å": {"C–H, parting": 1.65}, "bader_charge_of_the_gas's_atoms_at_its_end_e": -1.91, "reaction_energy_eV": {"r²SCAN+rVV10": -3.61, "rev-vdW-DF2": -3.11, "optB88-vdW": -2.83, "spread": "0.78 eV (22%)"}, "vibrations": "calculated", "log10_prefactor_per_second_at_250_C": 13.5, "notes_on_the_results": {"doubts": ["By r²SCAN+rVV10 at 250 °C its H could return within a second, so its rate holds only if that H is carried off."]}}}, "TiO₂": {"cell": "1.46 nm², 117 atoms before the gas, 1×1 k-points and 540 eV", "whole_molecule": {"held_by": "1 bond between its N and the face's Ti", "shortest_distances_Å": {"its N to the face's Ti": 2.25}, "bader_charge_of_the_bound_molecule_e": 0.12, "binding_energy_eV": {"r²SCAN+rVV10": -1.39, "rev-vdW-DF2": -1.22, "optB88-vdW": -1.4, "HSE06-D3(BJ)": -1.44, "ωB97M-V": -1.41, "spread": "0.22 eV (16%)"}, "vibrations": "calculated", "desorption": {"log10_prefactor_per_second_at_250_C": 17.1, "log10_rate_constant_per_second": {"r²SCAN+rVV10": [2.1, 5.0, 6.9], "rev-vdW-DF2": [4.1, 6.6, 8.3], "optB88-vdW": [2.0, 4.9, 6.9], "HSE06-D3(BJ)": [1.6, 4.6, 6.6], "ωB97M-V": [1.9, 4.8, 6.8], "spread": [2.5, 2.0, 1.7]}}}, "fastest_reaction_by_r²SCAN+rVV10_at_250_C": {"equation": "pyridine → C₅H₅N(H)*, with what it took from the face in brackets", "doubts": ["Some of these results are doubtful; see the notes after them."], "sort": "a reaction in which the face's O–H bond parts", "bader_charge_of_the_gas's_atoms_at_its_end_e": 0.31, "reaction_energy_eV": {"r²SCAN+rVV10": -1.44, "rev-vdW-DF2": -1.4, "optB88-vdW": -1.61, "HSE06-D3(BJ)": -1.61, "ωB97M-V": -1.44, "spread": "0.21 eV (15%)"}, "vibrations": "calculated", "notes_on_the_results": {"doubts": ["No barrier was found on the path to its product. By r²SCAN+rVV10 at 250 °C its product mostly falls back, so its rate rests on the assumed further step, and would be higher if that is quicker."]}}}}, "inhibitor_layers": {"W(110)": {"form": "a layer of C₅H₄N from pyridine, held by N–W and C–W bonds (pyridine → C₅H₄N* + ½ H₂)", "molecules_in_the_cell": 7, "molecules_per_nm2": 4.7, "height_Å": 5.1, "bonds_to_the_face": {"N–W": {"for_each_molecule": 1.6, "mean_Å": 2.21}, "C–W": {"for_each_molecule": 2.1, "mean_Å": 2.31}}, "share_of_the_face_hidden_from_above": 0.95, "widest_opening_from_above_Å": 1.1, "widest_opening_with_one_missing_Å": 2.1, "energy_of_adding_the_first_eV": {"r²SCAN+rVV10": -2.52, "rev-vdW-DF2": -2.24, "optB88-vdW": -2.05, "spread": "0.47 eV (19%)"}, "loss_by_H₂O": {"equation": "C₅H₄N* + H₂O → pyridine + OH*", "doubts": ["Some of these results are doubtful; see the notes after them."], "reaction_energy_with_the_by_product_in_the_gas_eV": {"r²SCAN+rVV10": 0.37, "rev-vdW-DF2": 0.43, "optB88-vdW": 0.53, "spread": "0.16 eV (43%)"}, "vibrations": "calculated", "notes_on_the_results": {"doubts": ["Its path passes through a minimum at -1.53 eV in r²SCAN+rVV10, and its rate includes the wait there, with another state's vibrations standing in for that minimum's.", "The layer is crowded, in that its weakest molecule gains 1.6 eV less than a lone one in r²SCAN+rVV10. Any one molecule's loss can relieve that, so a fast loss may only thin the layer."]}}}, "TiO₂": {"form": "a layer of C₅H₆N from pyridine, in place of some of the face's H (pyridine + H* → C₅H₆N*)", "doubts": ["Some of these results are doubtful; see the notes after them."], "molecules_in_the_cell": 2, "molecules_per_nm2": 1.4, "height_Å": 1.5, "hydrogen_bonds": {"its N–H to the face's O": {"for_each_molecule": 1.0, "mean_Å": 1.77}}, "share_of_the_face_hidden_from_above": 0.37, "widest_opening_from_above_Å": 6.5, "widest_opening_with_one_missing_Å": 7.6, "face's_protons_left_in_the_cell": {"O–H": 4}, "energy_of_adding_the_first_eV": {"r²SCAN+rVV10": -1.44, "rev-vdW-DF2": -1.4, "optB88-vdW": -1.61, "HSE06-D3(BJ)": -1.62, "ωB97M-V": -1.44, "spread": "0.22 eV (15%)"}, "notes_on_the_results": {"doubts": ["The layer that we call full hides 37% of the face, not counting the face's own groups, and has an opening 6.5 Å wide. One more molecule can be added, and only our criterion on its energy stops the layer there."]}}}, "precursor_on_a_full_layer": {"W(110)": {"cell": "1.48 nm², with 154 atoms in the slab and its layer, 2×2 k-points and a cutoff of 510 eV", "whole_molecule": {"held_by": "no bond or hydrogen bond, going by distances", "shortest_distances_Å": {"its H to an inhibitor's H": 2.14}, "height_of_its_Hf_above_the_undisturbed_layer's_highest_heavy_atom_Å": 3.8, "bader_charge_of_the_bound_molecule_e": 0.01, "binding_energy_eV": {"r²SCAN+rVV10": -0.69, "rev-vdW-DF2": -0.58, "optB88-vdW": -0.85, "spread": "0.27 eV (39%)"}, "vibrations": "estimated", "desorption": {"log10_rate_constant_per_second": {"r²SCAN+rVV10": [12.2, "at once", "at once"], "rev-vdW-DF2": ["at once", "at once", "at once"], "optB88-vdW": [10.4, 12.0, "at once"]}}}, "fastest_reaction_by_r²SCAN+rVV10_at_250_C": {"equation": "Hf(NMe₂)₄ → C₈H₂₃HfN₄* + H*, by C–H scission", "doubts": ["Some of these results are doubtful; see the notes after them."], "sort": "scission of one of its C–H bonds", "lengths_at_its_top_Å": {"C–H, parting": 1.66}, "reaction_energy_eV": {"r²SCAN+rVV10": 0.72, "rev-vdW-DF2": 0.92, "optB88-vdW": 0.67, "spread": "0.25 eV (35%)"}, "vibrations": "estimated", "log10_prefactor_per_second_at_250_C": 9.1, "notes_on_the_results": {"doubts": ["By r²SCAN+rVV10 at 250 °C its H could return within a second, so its rate holds only if that H is carried off.", "The search moved inhibitors by up to 1.6 Å across the face, and the energies include that. No barrier to those moves was calculated, so the layer may block more than this shows."]}}, "other_reactions": [{"equation": "Hf(NMe₂)₄ → Hf(NMe₂)₃* + NMe₂*", "doubts": ["Its way in between the inhibitors wasn't followed all the way from the gas, and may have a higher point.", "Some of these results are doubtful; see the notes after them."], "r²SCAN+rVV10": {"reaction_energy_eV": 1.28}, "notes_on_the_results": {"doubts": ["Its saddle wasn't followed down to the reactants and the products.", "The search moved inhibitors by up to 2.4 Å across the face, and the energies include that. No barrier to those moves was calculated, so the layer may block more than this shows."]}}]}, "TiO₂": {"note": "These take the layer as given, though r²SCAN+rVV10 doesn't show it to stay at 150 or 250 or 350 °C.", "cell": "1.46 nm², with 139 atoms in the slab and its layer, 1×1 k-points and a cutoff of 540 eV", "not_searched": ["The clean face's reaction Hf(NMe₂)₄ → Hf(NMe₂)₃* + NMe₂* wasn't searched here."], "whole_molecule": {"held_by": "bonding of its Hf to the face's O, bonding of its N to the face's Ti and hydrogen bonding of its N to the face's H", "shortest_distances_Å": {"its N to the face's H": 2.02, "its N to the face's Ti": 2.17, "its Hf to the face's O": 2.2}, "height_of_its_Hf_above_the_undisturbed_layer's_highest_heavy_atom_Å": -0.3, "bader_charge_of_the_bound_molecule_e": 0.19, "binding_energy_eV": {"r²SCAN+rVV10": -1.87, "rev-vdW-DF2": -1.44, "optB88-vdW": -1.9, "HSE06-D3(BJ)": -1.84, "spread": "0.46 eV (25%)"}, "vibrations": "estimated", "desorption": {"log10_prefactor_per_second_at_250_C": 23.2, "log10_rate_constant_per_second": {"r²SCAN+rVV10": [2.3, 6.3, 9.0], "rev-vdW-DF2": [7.4, 10.4, 12.5], "optB88-vdW": [1.9, 6.0, 8.8], "HSE06-D3(BJ)": [2.6, 6.6, 9.2], "spread": [5.5, 4.4, 3.7]}}}, "notes_on_the_results": {"doubts": ["The search met a form of the layer that lies 0.22 eV below the one that it was given, and its energies count from that."]}}}, "precursor_on_a_layer_with_one_molecule_missing": {"W(110)": {"cell": "1.48 nm², with 144 atoms in the slab and its layer, 2×2 k-points and a cutoff of 510 eV", "doubts": ["Some of these results are doubtful; see the notes after them."], "whole_molecule": {"held_by": "no bond or hydrogen bond, going by distances", "shortest_distances_Å": {"its H to an inhibitor's H": 2.19}, "height_of_its_Hf_above_the_undisturbed_layer's_highest_heavy_atom_Å": 2.6, "bader_charge_of_the_bound_molecule_e": 0.0, "binding_energy_eV": {"r²SCAN+rVV10": -0.77, "rev-vdW-DF2": -0.63, "optB88-vdW": -0.97, "spread": "0.34 eV (44%)"}, "vibrations": "estimated", "desorption": {"log10_prefactor_per_second_at_250_C": 19.1, "log10_rate_constant_per_second": {"r²SCAN+rVV10": [11.2, 12.7, "at once"], "rev-vdW-DF2": [12.9, "at once", "at once"], "optB88-vdW": [8.9, 10.9, 12.2], "spread": [4.0, null, null]}}}, "fastest_reaction_by_r²SCAN+rVV10_at_250_C": {"equation": "Hf(NMe₂)₄ → C₈H₂₃HfN₄* + H*, by C–H scission", "doubts": ["Some of these results are doubtful; see the notes after them."], "sort": "scission of one of its C–H bonds", "lengths_at_its_top_Å": {"C–H, parting": 1.66}, "vibrations": "estimated", "notes_on_the_results": {"doubts": ["By r²SCAN+rVV10 at 250 °C its H could return within a second, so its rate holds only if that H is carried off.", "The search moved inhibitors by up to 3.1 Å across the face, and the energies include that. No barrier to those moves was calculated, so the layer may block more than this shows."]}}, "other_reactions": [{"equation": "Hf(NMe₂)₄ → Hf(NMe₂)₃* + NMe₂*", "doubts": ["Some of these results are doubtful; see the notes after them."], "notes_on_the_results": {"doubts": ["The search took the layer to a lower form. Relaxed alone in r²SCAN+rVV10, it lies 0.18 eV lower for the reaction's top, and that energy counts from it. No barrier to the layer's change was calculated.", "The search moved inhibitors by up to 2.2 Å across the face, and the energies include that. No barrier to those moves was calculated, so the layer may block more than this shows."]}}], "notes_on_the_results": {"doubts": ["The search took the layer to a lower form. Relaxed alone in r²SCAN+rVV10, it lies 0.38 eV lower for the bound precursor, and that energy counts from it. No barrier to the layer's change was calculated."]}}, "TiO₂": {"note": "These take the layer as given, though r²SCAN+rVV10 doesn't show it to stay at 150 or 250 or 350 °C.", "cell": "1.46 nm², with 128 atoms in the slab and its layer, 1×1 k-points and a cutoff of 540 eV", "not_searched": ["The clean face's reaction Hf(NMe₂)₄ → Hf(NMe₂)₃* + NMe₂* wasn't searched here."], "whole_molecule": {"held_by": "bonding of its N to the face's Ti and bonding of its Hf to the face's O", "shortest_distances_Å": {"its Hf to the face's O": 2.26, "its N to the face's Ti": 2.05}, "height_of_its_Hf_above_the_undisturbed_layer's_highest_heavy_atom_Å": 1.1, "bader_charge_of_the_bound_molecule_e": 0.26, "binding_energy_eV": {"r²SCAN+rVV10": -2.31, "rev-vdW-DF2": -1.79, "optB88-vdW": -2.25, "HSE06-D3(BJ)": -2.37, "spread": "0.58 eV (25%)"}, "vibrations": "estimated", "desorption": {"log10_prefactor_per_second_at_250_C": 23.1, "log10_rate_constant_per_second": {"r²SCAN+rVV10": [-3.1, 2.0, 5.3], "rev-vdW-DF2": [3.1, 6.9, 9.5], "optB88-vdW": [-2.4, 2.5], "HSE06-D3(BJ)": [-3.9, 1.3, 4.8]}}}}}, "comparison": {"about": "These are calculated steps on ideal slabs, and no forecast of whether or where a film grows, even where the methods agree. A rule that we built on such steps called 22 of 50 published cases of selective deposition rightly (44%), where always saying “no selectivity” gets 25. What follows comes from the same states as the rates above. The precursor's uptake is how often an empty site gains it for at least a second. Where the bound molecule stays that long, every collision is assumed to count, less any that a calculated saddle before that state turns back. Otherwise it's the collisions times the chance of its likeliest reaction that leaves its central atom there. It has a range where a product can fall back or carry that atom off, or where the whole molecule, if it ignored its neighbours, would fill most sites but leaves within a second, as the further step that uses that state up takes a second or no time. Where r²SCAN+rVV10 has a by-product leave within that second, its calculated exit is the further step, and gives no range. By our own criterion the inhibitor stays where a lone molecule takes the layer's form within 100 s at 100 Pa, and then can't return to the gas within a second. A form that loses an H to a metal, or an acidic one to a bare metallic nitride's N or a metal's adsorbed O (whose hop to the metal is assumed), stays instead unless it's over 0.2 eV uphill in free energy, with that H adsorbed or gone as H₂ at 0.1 Pa, and always where we lack the H's energy. The layer is then taken to be complete, unless heat removes one of its molecules, or takes one over the top of a scission on a metal (other than a β hydrogen's), within a second, which may only thin it, and the precursor then has no rate. Nor has it where a form that wouldn't last crosses such a top, or loses one of two fragments other than H, sooner than it returns to the gas. Otherwise, where no form stays the surface is taken to be clean, though a few molecules may still break there, and where only another form does, whose layer wasn't calculated, the precursor has no rate. A layer is full by our own cut-off on what a further molecule gains, and a missing molecule's site is as it was before the inhibitor came. Further bonds, cross-links and reactions of a molecule's leftover ligands are left out, and only a few sorts of loss were searched. A form that has given off a by-product is assumed not to return, though on a hydroxylated oxide it might, by taking a neighbouring OH's proton.", "the_inhibitor's_fate": {"W(110)": {"note": "These leave out its decomposition, which has no calculated rate.", "r²SCAN+rVV10": ["stays unless it decomposes", "stays unless it decomposes", "stays unless it decomposes"], "rev-vdW-DF2": ["stays unless it decomposes", "stays unless it decomposes", "stays unless it decomposes"], "optB88-vdW": ["stays unless it decomposes", "stays unless it decomposes", "stays unless it decomposes"]}, "TiO₂": {"note": "These leave out its decomposition, which has no calculated rate.", "r²SCAN+rVV10": ["doesn't stay", "doesn't stay", "doesn't stay"], "rev-vdW-DF2": ["doesn't stay", "doesn't stay", "doesn't stay"], "optB88-vdW": ["stays, but may thin as its last molecule goes back", "doesn't stay", "doesn't stay"], "HSE06-D3(BJ)": ["stays, but may thin as its last molecule goes back", "doesn't stay", "doesn't stay"], "ωB97M-V": ["doesn't stay", "doesn't stay", "doesn't stay"]}}, "log10_of_the_precursor's_uptake_on_W(110)_over_that_on_TiO₂": {"without the inhibitor": {"r²SCAN+rVV10": [0.0, 0.0, 0.0], "rev-vdW-DF2": [0.0, 0.0, 0.0], "optB88-vdW": [0.0, 0.0, 0.0], "spread": [0.0, 0.0, 0.0]}}, "at_250_C": {"the inhibitor": "By r²SCAN+rVV10, on W(110) the inhibitor stays unless it decomposes, and on TiO₂ it doesn't stay. On W(110) H₂O removes a better-held molecule of the layer in about 10^1 s (C₅H₄N* + H₂O → pyridine + OH*, +0.4 eV), which may only thin it, as it's crowded. What that leaves can differ from the calculated gap. On W(110) no rate is given for the layer's loss by heat.", "without the inhibitor": "By r²SCAN+rVV10, on W(110) the precursor binds by 4.0 eV and stays, and is assumed to be taken up at every collision, which is an upper limit, as any barrier on its way in is left out. On TiO₂ the precursor is taken up by reacting (O–H* + Hf(NMe₂)₄ → O–Hf(NMe₂)₃* + HNMe₂), at about 10^4 s⁻¹. Its calculated uptake is within tenfold on the two by all 3 methods. It's over 1 s⁻¹ on both by all 3 methods."}}, "run_times": {"about": "Measured hours of all the calculations that this pair draws on, most of which other records share. A card is a GPU.", "programs": ["dft", "dft", "PET-MAD-S 1.6.0", "simple-dftd3 1.7"], "r²SCAN+rVV10": {"core_hours": 1270.16}, "rev-vdW-DF2": {"core_hours": 166.85}, "optB88-vdW": {"core_hours": 159.5}, "HSE06-D3(BJ)": {"core_hours": 60.72, "card_hours": 0.17}, "ωB97M-V": {"core_hours": 0.21, "card_hours": 0.1}, "searches, and other runs": {"core_hours": 480.07, "card_hours": 0.29}}}